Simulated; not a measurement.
{"formula": "CaPaWO6", "space_group": "P-31c", "property": "refractive index and optical absorption", "method": {"name": "r²SCAN by independent particles, moved to HSE06's gap, without excitons, local fields, phonons or spin–orbit coupling", "program": "dft", "known_error": "We have no test on magnets, and in our tests on 54 other crystals with direct gaps over 1.2 eV, it missed the refractive index measured below the gap by 3% on average."}, "notes": ["Spin–orbit coupling, which is left out, may change the gap and this spectrum.", "The onsets share the error of HSE06's gap. In our one test on a magnet of a 4d or 5d metal HSE06's gap was about 2 eV wider than the measured one, and in 44 magnetic insulators of 3d metals it missed by 0.7 eV on average.", "Coordinates of k are in the reciprocal axes of the conventional cell.", "The remaining notes are on the crystal's structure and ground state.", "Few compounds of Pa have been made, so a missing competing phase is likelier than usual.", "The magnetic orders were compared without spin–orbit coupling, which is strong on W, and can change which is lowest.", "r²SCAN can choose the wrong magnetic order, or give one to a crystal that really has none."], "caution": "Some of these results are doubtful; see the notes after them.", "values": {"refractive_index_at_long_wavelengths": 2.3, "electronic_permittivity": 5.3, "refractive_index_at_589_nm": 2.42, "refractive_index_at_589_nm_by_polarisation": {"across c": 2.65, "along c": 1.86}, "birefringence_at_long_wavelengths": 0.483, "birefringence_at_589_nm": 0.789, "abbe_number": null, "onset_of_direct_absorption_at_1_per_μm_eV": 1.28, "onset_above_band_gap_eV": 0.04, "onset_of_direct_absorption_at_10_per_μm_eV": 1.64, "direct_absorption_at_589_nm_per_μm": 2.3, "efficiency_of_an_ideal_solar_cell_0.5_μm_thick_by_direct_absorption_percent": 27.4}, "structure": {"cell": {"a": 5.601, "c": 9.426}, "sites": [["Ca", "2b", 0, 0, 0], ["Pa", "2c", "1/3", "2/3", 0.25], ["W", "2d", "2/3", "1/3", 0.25], ["O", "12i", 0.0288, 0.3744, 0.6398]], "relaxed_in": "r²SCAN", "starting_structure": "a calculated one from the Alexandria database"}, "ground_state": {"method": "r²SCAN", "program": "dft", "energy_above_hull_meV_per_atom": 183, "magnetic_order": "ferromagnetic", "kind_of_order_is_decided_in_this_method": false}, "notes_on_the_results": {"notes": ["Every transition is moved up by 0.94 eV, which makes the least direct gap 1.24 eV, as in HSE06. That is also its band gap.", "The transition across r²SCAN's least direct gap, at a point near k = (0.33, 0.33, 0.45), is forbidden or nearly so: its Kane energy 2|p|²/m is under 0.01 eV. No transition at that point up to 3.0 eV higher has a mean Kane energy of 1 eV.", "Some polarisation reaches 1 per μm at 1.26 eV, and at 1.35 eV all of them do, a spread of 0.09 eV. By axis, it is first reached at 1.26 eV across c and 1.35 eV along c.", "Up to 8 eV, the mean ε₂, smoothed by 0.1 eV, has peaks of 2.6 at 1.7 eV, 6.3 at 2.4 eV, 1.6 at 3.3 eV and 4.9 at 6.2 eV.", "Light of 589 nm lies above the direct gap, so the index there is the real part of a complex one, which we haven't tested and which can change fast with the wavelength. The mean index doesn't rise from 656 nm to 486, where it is 2.18 and 1.01, so it has no Abbe number.", "Sunlight (AM1.5G) offers 38.0 mA/cm² above the band gap of 1.24 eV, of which a film 500 nm thick on a mirror, with no reflection at its front, absorbs 31.6. With only the radiative loss of a perfect absorber with that gap, a film's efficiency would be 27.4%. That is as uncertain as the absorption near the edge.", "The shift exceeds the gap that it corrects, so the strength of the absorption near the edge is uncertain. Where that absorption is strong, the index is uncertain too, even at long wavelengths. In a magnet one shift for all transitions is crude, and those within an ion's own shell, which colour many such crystals, are missing. With Pa, spin–orbit coupling could lower the edge by anything from almost nothing to about 1.2 eV, and no value from this spectrum is corrected for that. If p, d or f levels of Pa and W form a band edge, spin–orbit coupling mixes them, which can brighten a weak or forbidden transition, though not one that parity forbids, and can shrink the spread between polarisations. r²SCAN misplaces the f levels of Pa, so the transitions from or to them are unreliable.", "HSE06 can hold up moments and open a false gap in a compound of a 4d or 5d metal that is really a metal, as many ruthenates and molybdates are.", "The remaining notes are on the crystal's structure and ground state.", "The magnetic order is undecided, since the lowest states are too close to rank with confidence.", "Without a U, the gap in r²SCAN of a compound with moments on an open d shell can be several times too narrow."]}, "run_times": {"this_property": ["HSE06 single point with band energies (18 atoms, 48 k-points, bands at 4 k-points, spin-polarised): 4.2 min on 16 vCPUs (Intel Xeon).", "r²SCAN single point with independent-particle optics, 2 runs (18 atoms, 196 k-points, spin-polarised): 34 s (1 k-point for the optics, 66 empty bands) and 13 min (99 empty bands, k·p interpolation between the k-points) on 16 vCPUs (Intel Xeon).", "Together these used 4.8 vCPU-hours."]}}